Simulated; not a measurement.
{"molecule": "W(C2H4)(CO)4", "what": "How tetracarbonyl(ethylene)tungsten ionises, takes up an electron and breaks into ions, in the gas", "formula": "C6H4O4W", "ligands": {"C2H4": "ethylene", "CO": "carbonyl"}, "about": "Each species is calculated as one molecule in vacuum, in its lowest form found. Molecules are chosen to fill series, and some have never been made.", "series": ["The ions of M(C2H4)(CO)4, in the gas", "The ions of W(CO)4L (L neutral), in the gas", "Ions by the loss of C2H4 from M(C2H4)(CO)4, in the gas", "Ions by the loss of L from W(CO)4L (L neutral), in the gas", "Ions by the loss of CO from M(C2H4)(CO)4, in the gas", "Ions by the loss of CO from W(CO)4L (L neutral), in the gas"], "method": {"program": "PySCF 2.15.1, with density fitting. Our own code converges most of its orbitals, by direct minimisation, moves the atoms, and does some of its sums in a faster order.", "structures": "Relaxed in ωB97X-D3(BJ) and def2-TZVP (def2-SVP on C and H past 12 atoms), with core potentials beyond Kr, and with diffuse s and p functions for an anion. Differences of its forces gave the harmonic vibrations. Hirshfeld's charges and spins rest on spherical, spin-restricted Hartree–Fock atoms in their ground configurations, with fractional fillings.", "search": "A neutral's shapes, conformers and spins were searched with the learned potential OrbMol-v2, and then with DFT. Each ion was relaxed in its likely spins, first in def2-SVP, from the neutral's structure, from forms that the potential proposed and, with up to 8 atoms, from stretched and bent ones. It's the lowest form that any start reached, even if its bonds changed. Other isomers weren't searched for, and may lie lower.", "energies": "Differences of single points on those structures, with all electrons and scalar relativity (X2C), in x2c-TZVPPall with diffuse s, p and d functions (on H, x2c-TZVPall with a diffuse s). Each electronic state is the lowest found in ωB97X-D3(BJ), and the other methods start from it. Open shells are unrestricted, and so is a singlet where that was found to lower it. The main method is ωB97M-V, whose VV10 term is added after convergence, and B2GP-PLYP is a double hybrid. Each species has the spin that is lowest in ωB97M-V, unless all three other functionals put another lower. PBE0, and r²SCAN more so, tend to spread a hole or an extra electron too widely, which makes such ions too stable. An anion counts only if it holds its electron, in ωB97M-V and at its own structure, since the energy of one that doesn't depends on the basis.", "shared_terms": "Every method's value includes the same spin–orbit shift, from two-component X2C with Boettger's screening, in a split-valence basis, with 30% exact and 70% non-collinear Slater exchange, whose spin part is scaled where a transition metal's spin would otherwise change. In tests that scaling itself lowered a state by up to 0.14 eV (2% of an ionisation energy), and which states had it isn't recorded. The shift can also miss much of a degenerate level's lowering, which matters most in small radicals of heavy metals. Adiabatic values and thresholds are for 0 K, with the same unscaled zero-point energies. Vertical ones have none. An affinity is positive where the anion lies below the neutral.", "neutrals_whose_search_was_refined_in_PBE0-D3(BJ)_in_dft": ["W(C2H4)(CO)4", "W(CO)4", "C2H4", "CO"]}, "checks_against_measurements": ["On 24 measured vertical ionisation energies of transition metals' compounds (d⁰ and d¹⁰ halides and oxides, metallocenes and two carbonyls), ωB97M-V is off by a mean of 0.22 eV (2.3%), which passes the limit of 5% that was set beforehand, as do its trends. It had no case like this one, so this counts as unchecked.", "On 23 measured adiabatic ionisation energies of transition metals' compounds (small oxides, carbonyls, Cp compounds and three monofluorides), ωB97M-V is off by a mean of 0.22 eV (2.9%), which passes the limit of 5% that was set beforehand, as do its trends. It had no case like this one, so this counts as unchecked.", "On 36 measured adiabatic electron affinities of transition metals' compounds (mostly oxides and carbonyls, with only two halides), ωB97M-V is off by a mean of 0.20 eV (9.8%), which passes the limit of 12% that was set beforehand, as do its trends. It had no case like this one, so this counts as unchecked.", "On 14 measured vertical detachment energies (two thirds of them of metal halides' closed-shell anions), ωB97M-V is off by a mean of 0.13 eV (2.7%), but that is too few to judge. It gave no value for 1 more. Its mean signed error is -2.0%, and its largest is 0.22 eV. Its differences between related molecules are 17% off, and 5 of the 5 that are clearly not zero have the right sign. The other methods' mean errors are PBE0-D3(BJ) 11.1% on 14, r²SCAN-D4 15.0% on 14, B2GP-PLYP-D3(BJ) 5.4% on 14, CCSD(T) 1.2% on 14.", "On 16 measured thresholds of dissociative ionisation (of halomethanes, three hydrides and three carbonyls), ωB97M-V is off by a mean of 0.25 eV (2.1%), which passes the limit of 3% that was set beforehand, as do its trends. It had no case like this one, so this counts as unchecked.", "Vertical affinities and the other thresholds have no check of their own."], "check_of_the_search": "120 of these molecules, of up to 25 atoms, were drawn at random and calculated again from other starts, with twice the search. Of 63 main-group ones, 59 kept their ionisation energies and adiabatic affinity within 0.05 eV (about 0.5% of an ionisation energy), and in 1 a value changed by over 0.2 eV or only one search found the ion. Of 57 with a transition metal, 54 kept their ionisation energies and adiabatic affinity within 0.05 eV (about 0.5% of an ionisation energy), and in none a value changed by over 0.2 eV or only one search found the ion.", "check_in_a_second_code": "Psi4 1.11 repeated ωB97M-V's single points for 56 small molecules drawn at random, from its own first guess and with no search for the electronic state. Of 99 adiabatic ionisation energies and affinities, 88 agree within 0.02 eV (about 0.2% of an ionisation energy, or 1% of an affinity), and 9 differ by over 0.1 eV. In 8 of those Psi4's total energies are the higher, as they would be if it stopped in a higher state. The median difference is 0.3 meV. ", "doubts": ["Some of these results are doubtful; see the notes after them."], "ionisation": {"vertical_ionisation_energy": {"eV": {"ωB97M-V": 7.75, "PBE0-D3(BJ)": 7.95, "r²SCAN-D4": 8.02, "B2GP-PLYP-D3(BJ)": 8.02}, "agreement": "They agree on its sign, and span 0.27 eV (3% of ωB97M-V's).", "of_which_eV": {"spin–orbit": -0.03}}, "adiabatic_ionisation_energy": {"eV": {"ωB97M-V": 7.54, "PBE0-D3(BJ)": 7.84, "r²SCAN-D4": 7.97, "B2GP-PLYP-D3(BJ)": 7.91}, "agreement": "They agree on its sign, and span 0.43 eV (6% of ωB97M-V's).", "of_which_eV": {"zero-point": 0.0, "spin–orbit": -0.01}}, "the_ion's_relaxation_from_the_neutral's_structure_in_ωB97M-V_eV": -0.23, "the_orbital_that_is_emptied_in_ωB97M-V": {"percent_on": {"W 5d": 51, "O 2p": 22, "C 2p": 21}, "rms_radius_Å": 1.9, "without_that_electron_it_is_a": "doublet"}}, "attachment": {"vertical_electron_affinity": {"eV": {"ωB97M-V": 1.03, "PBE0-D3(BJ)": 1.15, "r²SCAN-D4": 1.17, "B2GP-PLYP-D3(BJ)": 1.06}, "agreement": "They agree on its sign, and span 0.14 eV (14% of ωB97M-V's).", "of_which_eV": {"spin–orbit": 0.0}}, "adiabatic_electron_affinity": {"eV": {"ωB97M-V": 1.6, "PBE0-D3(BJ)": 1.76, "r²SCAN-D4": 1.86, "B2GP-PLYP-D3(BJ)": 1.72}, "agreement": "They agree on its sign, and span 0.26 eV (16% of ωB97M-V's).", "of_which_eV": {"zero-point": 0.04, "spin–orbit": -0.01}}, "anion's_vertical_detachment_energy": {"eV": {"ωB97M-V": 2.22, "PBE0-D3(BJ)": 2.32, "r²SCAN-D4": 2.34, "B2GP-PLYP-D3(BJ)": 2.23}, "agreement": "They agree on its sign, and span 0.12 eV (5% of ωB97M-V's).", "of_which_eV": {"spin–orbit": -0.01}}, "the_ion's_relaxation_from_the_neutral's_structure_in_ωB97M-V_eV": -0.53, "the_extra_electron's_orbital_in_the_relaxed_anion_in_ωB97M-V": {"percent_on": {"C 2p": 50, "W 5d": 23, "O 2p": 16, "beyond the free atoms' filled and partly filled shells": 5}, "rms_radius_Å": 2.2, "without_that_electron_it_is_a": "singlet"}}, "breaking": {"a_threshold_is": "The least energy that an electron has to bring, for two parts at rest in their lowest forms. An ion can appear later than that, since no barrier or rate of breaking is calculated, and attachment happens only at the molecule's resonances, which aren't calculated either. A negative threshold means that the step gives out energy. To break a bond into neutrals or an ion pair, an electron usually has to excite the molecule first, which can take several eV more than the energy given. Only the breaks that are listed were calculated, and another, such as one within a ligand or the loss of H2 or HX, may need less.", "breaks": [{"parts": [{"species": "W(CO)4", "name": "tetracarbonyltungsten", "spins": {"W(CO)4": "singlet", "W(CO)4⁺": "doublet", "W(CO)4⁻": "doublet"}, "in_ωB97M-V_eV": {"adiabatic ionisation energy": 7.83, "adiabatic electron affinity": 1.85}}, {"species": "C2H4", "name": "ethylene", "spins": {"C2H4": "singlet", "C2H4⁺": "doublet"}, "in_ωB97M-V_eV": {"adiabatic ionisation energy": 10.23}, "notes": ["No form of C2H4⁻ was found that holds its electron and lies less than 1 eV above C2H4, in ωB97X-D3(BJ) and without zero-point energy."]}], "thresholds": [{"bond dissociation energy at 0 K": "W(C2H4)(CO)4 → W(CO)4 + C2H4", "eV": {"ωB97M-V": 1.77, "PBE0-D3(BJ)": 1.81, "r²SCAN-D4": 1.79, "B2GP-PLYP-D3(BJ)": 1.79}, "agreement": "They agree on its sign, and span 0.04 eV (2% of ωB97M-V's).", "of_which_eV": {"zero-point": -0.06, "spin–orbit": -0.02}}, {"dissociative ionisation": "e⁻ + W(C2H4)(CO)4 → W(CO)4⁺ + C2H4 + 2 e⁻", "eV": {"ωB97M-V": 9.61, "PBE0-D3(BJ)": 10.04, "r²SCAN-D4": 10.16, "B2GP-PLYP-D3(BJ)": 10.1}, "agreement": "They agree on its sign, and span 0.55 eV (6% of ωB97M-V's).", "of_which_eV": {"zero-point": -0.07, "spin–orbit": -0.04}, "dissociation_energy_of_W(C2H4)(CO)4⁺_into_these_in_ωB97M-V_eV": 2.06}, {"dissociative ionisation": "e⁻ + W(C2H4)(CO)4 → W(CO)4 + C2H4⁺ + 2 e⁻", "eV": {"ωB97M-V": 12.01, "PBE0-D3(BJ)": 12.02, "r²SCAN-D4": 11.96, "B2GP-PLYP-D3(BJ)": 12.07}, "agreement": "They agree on its sign, and span 0.11 eV (1% of ωB97M-V's).", "of_which_eV": {"zero-point": -0.12, "spin–orbit": -0.02}, "dissociation_energy_of_W(C2H4)(CO)4⁺_into_these_in_ωB97M-V_eV": 4.47}, {"dissociative attachment": "e⁻ + W(C2H4)(CO)4 → W(CO)4⁻ + C2H4", "eV": {"ωB97M-V": -0.08, "PBE0-D3(BJ)": -0.22, "r²SCAN-D4": -0.36, "B2GP-PLYP-D3(BJ)": -0.19}, "agreement": "They agree on its sign, and span 0.28 eV (350% of ωB97M-V's).", "of_which_eV": {"zero-point": -0.09, "spin–orbit": -0.04}, "dissociation_energy_of_W(C2H4)(CO)4⁻_into_these_in_ωB97M-V_eV": 1.52}, {"ion pair": "e⁻ + W(C2H4)(CO)4 → W(CO)4⁻ + C2H4⁺ + e⁻", "eV": {"ωB97M-V": 10.15, "PBE0-D3(BJ)": 9.99, "r²SCAN-D4": 9.8, "B2GP-PLYP-D3(BJ)": 10.09}, "agreement": "They agree on its sign, and span 0.35 eV (3% of ωB97M-V's).", "of_which_eV": {"zero-point": -0.15, "spin–orbit": -0.04}}]}, {"parts": [{"species": "W(C2H4)(CO)3", "name": "tricarbonyl(ethylene)tungsten", "spins": {"W(C2H4)(CO)3": "singlet", "W(C2H4)(CO)3⁺": "doublet", "W(C2H4)(CO)3⁻": "doublet"}, "in_ωB97M-V_eV": {"adiabatic ionisation energy": 7.36, "adiabatic electron affinity": 1.85}}, {"species": "CO", "name": "carbon monoxide", "spins": {"CO": "singlet", "CO⁺": "doublet"}, "in_ωB97M-V_eV": {"adiabatic ionisation energy": 14.21}, "notes": ["No form of CO⁻ was found that holds its electron and lies less than 1 eV above CO, in ωB97X-D3(BJ) and without zero-point energy."]}], "thresholds": [{"bond dissociation energy at 0 K": "W(C2H4)(CO)4 → W(C2H4)(CO)3 + CO", "eV": {"ωB97M-V": 1.85, "PBE0-D3(BJ)": 2.05, "r²SCAN-D4": 2.08, "B2GP-PLYP-D3(BJ)": 2.01}, "agreement": "They agree on its sign, and span 0.23 eV (12% of ωB97M-V's).", "of_which_eV": {"zero-point": -0.1, "spin–orbit": -0.01}}, {"dissociative ionisation": "e⁻ + W(C2H4)(CO)4 → W(C2H4)(CO)3⁺ + CO + 2 e⁻", "eV": {"ωB97M-V": 9.21, "PBE0-D3(BJ)": 9.75, "r²SCAN-D4": 9.91, "B2GP-PLYP-D3(BJ)": 9.76}, "agreement": "They agree on its sign, and span 0.70 eV (8% of ωB97M-V's).", "of_which_eV": {"zero-point": -0.1, "spin–orbit": -0.02}, "dissociation_energy_of_W(C2H4)(CO)4⁺_into_these_in_ωB97M-V_eV": 1.67}, {"dissociative ionisation": "e⁻ + W(C2H4)(CO)4 → W(C2H4)(CO)3 + CO⁺ + 2 e⁻", "eV": {"ωB97M-V": 16.07, "PBE0-D3(BJ)": 16.03, "r²SCAN-D4": 15.92, "B2GP-PLYP-D3(BJ)": 16.04}, "agreement": "They agree on its sign, and span 0.15 eV (1% of ωB97M-V's).", "of_which_eV": {"zero-point": -0.09, "spin–orbit": -0.01}, "dissociation_energy_of_W(C2H4)(CO)4⁺_into_these_in_ωB97M-V_eV": 8.53}, {"dissociative attachment": "e⁻ + W(C2H4)(CO)4 → W(C2H4)(CO)3⁻ + CO", "eV": {"ωB97M-V": 0.0, "PBE0-D3(BJ)": 0.09, "r²SCAN-D4": 0.05, "B2GP-PLYP-D3(BJ)": 0.11}, "agreement": "They leave its sign open, as one is within 0.05 eV of zero, and span 0.11 eV.", "of_which_eV": {"zero-point": -0.17, "spin–orbit": -0.01}, "dissociation_energy_of_W(C2H4)(CO)4⁻_into_these_in_ωB97M-V_eV": 1.6}, {"ion pair": "e⁻ + W(C2H4)(CO)4 → W(C2H4)(CO)3⁻ + CO⁺ + e⁻", "eV": {"ωB97M-V": 14.22, "PBE0-D3(BJ)": 14.07, "r²SCAN-D4": 13.88, "B2GP-PLYP-D3(BJ)": 14.13}, "agreement": "They agree on its sign, and span 0.34 eV (2% of ωB97M-V's).", "of_which_eV": {"zero-point": -0.17, "spin–orbit": -0.01}}]}], "notes": ["In ωB97M-V the lowest dissociative ionisation here is e⁻ + W(C2H4)(CO)4 → W(C2H4)(CO)3⁺ + CO + 2 e⁻, at 9.21 eV. It's the lowest in the other methods too.", "In ωB97M-V the lowest dissociative attachment here is e⁻ + W(C2H4)(CO)4 → W(CO)4⁻ + C2H4, at -0.08 eV. It's the lowest in the other methods too."]}, "structures": [{"species": "W(C2H4)(CO)4", "spin": "singlet", "in_ωB97X-D3(BJ)": {"parts": [{"part": "W", "count": 1, "Hirshfeld_charge_e": 0.16}, {"part": "C2H4", "count": 1, "distances_Å": {"W–C": [2.286, 2.287]}, "Hirshfeld_charge_e": 0.01}, {"part": "CO", "count": 2, "distances_Å": {"W–C": 2.053}, "Hirshfeld_charge_e": 0.0}, {"part": "CO", "count": 2, "distances_Å": {"W–C": 1.976}, "Hirshfeld_charge_e": -0.08}], "angles_degrees": {"C–W–C": [85, 94, 164], "C–W–C2H4": [98, 133, 134]}, "zero_point_energy_eV": 2.366, "atoms_Å": "W 0.000 0.000 0.000; C 1.583 0.547 1.557; C 1.102 1.744 0.986; H 1.245 0.236 2.551; H 2.554 0.142 1.253; H 1.698 2.275 0.236; H 0.388 2.368 1.534; C 0.520 -1.874 0.658; O 0.769 -2.940 0.986; C -1.857 -0.635 0.231; O -2.939 -0.963 0.451; C 0.175 -0.789 -1.805; O 0.364 -1.216 -2.858; C -0.868 1.578 -0.984; O -1.385 2.419 -1.560"}}, {"species": "W(C2H4)(CO)4⁺", "spin": "doublet", "⟨S²⟩_in_ωB97M-V": 0.76, "spins_relaxed": ["doublet", "quartet"], "starts_relaxed": {"by the learned potential": 46, "by DFT": 6}, "in_ωB97X-D3(BJ)": {"parts": [{"part": "W", "count": 1, "Hirshfeld_charge_e": 0.34, "Hirshfeld_spin": 0.6}, {"part": "C2H4", "count": 1, "distances_Å": {"W–C": [2.298, 2.298]}, "Hirshfeld_charge_e": 0.19, "Hirshfeld_spin": 0.02}, {"part": "CO", "count": 2, "distances_Å": {"W–C": 2.079}, "Hirshfeld_charge_e": 0.1, "Hirshfeld_spin": 0.02}, {"part": "CO", "count": 1, "distances_Å": {"W–C": 2.026}, "Hirshfeld_charge_e": 0.12, "Hirshfeld_spin": 0.18}, {"part": "CO", "count": 1, "distances_Å": {"W–C": 2.069}, "Hirshfeld_charge_e": 0.15, "Hirshfeld_spin": 0.16}], "angles_degrees": {"C–W–C": [87, 88, 96, 173], "C–W–C2H4": [93, 94, 124, 140]}, "zero_point_energy_eV": 2.363, "atoms_Å": "W 0.000 0.000 0.000; C 1.297 0.320 1.869; C 1.377 1.480 1.092; H 0.653 0.287 2.756; H 2.118 -0.407 1.863; H 2.260 1.669 0.470; H 0.800 2.372 1.362; C -0.202 -1.773 1.067; O -0.334 -2.738 1.642; C -2.019 0.165 0.040; O -3.143 0.296 0.120; C 0.074 -1.152 -1.716; O 0.192 -1.784 -2.647; C 0.033 1.672 -1.233; O 0.033 2.580 -1.910"}}, {"species": "W(C2H4)(CO)4⁻", "spin": "doublet", "⟨S²⟩_in_ωB97M-V": 0.76, "spins_relaxed": ["doublet", "quartet"], "starts_relaxed": {"by the learned potential": 26, "by DFT": 4}, "in_ωB97X-D3(BJ)": {"parts": [{"part": "W", "count": 1, "Hirshfeld_charge_e": 0.02, "Hirshfeld_spin": 0.35}, {"part": "C2H4", "count": 1, "distances_Å": {"W–C": [2.267, 2.318]}, "Hirshfeld_charge_e": -0.26, "Hirshfeld_spin": 0.17}, {"part": "CO", "count": 2, "distances_Å": {"W–C": 2.033}, "Hirshfeld_charge_e": -0.16, "Hirshfeld_spin": 0.12}, {"part": "CO", "count": 1, "distances_Å": {"W–C": 2.011}, "Hirshfeld_charge_e": -0.23, "Hirshfeld_spin": 0.27}, {"part": "CO", "count": 1, "distances_Å": {"W–C": 1.958}, "Hirshfeld_charge_e": -0.2, "Hirshfeld_spin": -0.04}], "angles_degrees": {"C–W–C": [90, 94, 96, 173], "C–W–C2H4": [89, 96, 168]}, "zero_point_energy_eV": 2.327, "atoms_Å": "W 0.000 0.000 0.000; C 1.449 1.049 1.393; C 2.017 1.140 0.076; H 1.039 1.960 1.847; H 1.923 0.377 2.119; H 2.879 0.515 -0.183; H 1.995 2.098 -0.455; C 0.964 -1.737 0.431; O 1.514 -2.728 0.680; C -1.717 -1.007 -0.285; O -2.710 -1.593 -0.467; C 0.560 -0.011 -1.876; O 0.913 -0.006 -2.987; C -0.992 1.767 -0.173; O -1.559 2.774 -0.272"}}], "notes_on_the_results": {"doubts": ["ωB97M-V lies 0.54 eV outside the other functionals' range for e⁻ + W(C2H4)(CO)4 → W(C2H4)(CO)3⁺ + CO + 2 e⁻ (and over 0.3 eV for 1 more threshold), so the main value is unsure. In smaller compounds of transition metals where it did so, CCSD(T) usually lay towards the others."]}, "run_times": ["ωB97X-D3(BJ) relaxations of a neutral species, with its vibrations, and its single points in four functionals and with spin–orbit coupling, and its ions at that structure, its Hartree–Fock orbitals and its dipole in small fields, in PySCF (15 atoms): 759 s on 16 vCPUs (AMD EPYC).", "search over the ions' shapes, conformers and spins, with the learned potential OrbMol-v2, 4 runs (6 to 15 atoms): 25 to 128 s each on 4 vCPUs (AMD EPYC).", "ωB97X-D3(BJ) relaxations of a cation, with its vibrations, and its single points in four functionals and with spin–orbit coupling, in PySCF (15 atoms): 1,664 s on 16 vCPUs (AMD EPYC).", "ωB97X-D3(BJ) relaxations of an anion, with its vibrations, and its single points in four functionals and with spin–orbit coupling, in PySCF (15 atoms): 1,695 s on 16 vCPUs (Intel Xeon).", "ωB97X-D3(BJ) relaxations of a neutral species, with its vibrations, and its single points in four functionals and with spin–orbit coupling, and its ions at that structure, its Hartree–Fock orbitals and its dipole in small fields, in PySCF, 2 runs (9 to 13 atoms): 1,508 to 2,163 s each on 8 vCPUs (AMD EPYC).", "ωB97X-D3(BJ) relaxations of a cation, with its vibrations, and its single points in four functionals and with spin–orbit coupling, in PySCF, 2 runs (9 to 13 atoms): 1,513 to 2,378 s each on 8 vCPUs (AMD EPYC).", "ωB97X-D3(BJ) relaxations of an anion, with its vibrations, and its single points in four functionals and with spin–orbit coupling, in PySCF, 2 runs (9 to 13 atoms): 1,583 to 2,426 s each on 8 vCPUs (AMD EPYC).", "ωB97X-D3(BJ) relaxations of a neutral species, with its vibrations, and its single points in four functionals and with spin–orbit coupling, and its ions at that structure, its Hartree–Fock orbitals and its dipole in small fields, in PySCF, 2 runs (2 to 6 atoms): 21 to 58 s each on 4 vCPUs (AMD EPYC).", "ωB97X-D3(BJ) relaxations of a cation, with its vibrations, and its single points in four functionals and with spin–orbit coupling, in PySCF, 2 runs (2 to 6 atoms): 26 to 63 s each on 4 vCPUs (AMD EPYC).", "ωB97X-D3(BJ) relaxations of an anion, in PySCF, 2 runs (2 to 6 atoms): 14 to 246 s each on 4 vCPUs (AMD EPYC, Intel Xeon).", "search over shapes, conformers and spins, with the learned potential OrbMol-v2 (13 atoms): 74 s on 4 vCPUs (AMD EPYC)."]}